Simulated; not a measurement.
{"formula": "Dy2O3", "space_group": "Ia-3", "property": "point defect", "of": {"defect": "Dy vacancy", "site": ["Dy", "8a", 0, 0, 0]}, "method": {"name": "r²SCAN supercell at one k-point, searched from several starting structures in PBEsol, corrected for its size, and set against HSE06's band edges, with the energies of the states that are stable or nearly so from a larger supercell of 160 atoms", "program": "VASP 6.6.1, with our DFT code for the band edges and the permittivity, and pydefect 0.10.1 for the correction", "known_error": "This sort of defect wasn't checked systematically, but donors' levels deeper than 0.1 eV were 0.4 eV from measured ones on average, and anion vacancies' 0.6 eV, and localised holes were up to 0.8 eV too deep; formation energies were 0.5 eV off for Schottky and Frenkel pairs, nearly all in halides, and a like calculation of neutral oxygen vacancies was 0.8 eV off; those tests had no larger supercell."}, "notes": ["Aligned by the mean electrostatic potential, HSE06's valence-band top lies 0.71 eV below r²SCAN's, and its conduction-band bottom 0.25 eV above r²SCAN's, whose gap is 4.52 eV with the supercell's settings. The 4f electrons of Dy are held in the core, so any band edge, level or trapping that they would bring is left out. Unless it is said below, a deep level stays put while those edges move, so its depth changes by that edge's shift.", "At a charge of −1 or above, the vacancy's holes can bond the anions around it in many ways. So further starting structures brought those anions together, or moved one towards the empty site. The most promising new structures, if any, were also relaxed in r²SCAN, and count where it finds them clearly lower. A still lower one isn't ruled out.", "The remaining notes are on the crystal's structure and ground state.", "Dy is calculated as trivalent, with its 4f electrons held in the core, so their moment and levels are left out. Its PAW file is pslibrary's, regenerated with an added f projector that was set by agreement with VASP.", "The gap in r²SCAN is usually too narrow, but the 4f levels that are left out, above all Pr's and Tb's, can really lie inside a wide gap, and make the real one narrower still."], "caution": "Some of these results are doubtful; see the notes after them.", "values": {"host_band_gap_eV": 5.48, "stable_charges": null, "transition_levels": [{"charges": "-1/-2", "above_valence_band_eV": null, "below_conduction_band_eV": null}, {"charges": "-2/-3", "above_valence_band_eV": 1.94, "below_conduction_band_eV": 3.55, "kind": "hole localised at the defect"}], "formation_energy_with_fermi_level_at_valence_band_top_eV": {"+1": 5.72, "0": 6.74, "-1": null, "-2": 8.94, "-3": 10.88}, "formation_energy_with_fermi_level_in_mid_gap_eV": 2.65, "growth_for_these_energies": {"favours_the_defect": "most", "chemical_potentials_from_elements_at_0_K_eV": {"Dy": -8.13}, "in_equilibrium_with": ["O₂ gas at 1000 K and 1 bar"]}, "opposite_growth": {"chemical_potentials_from_elements_at_0_K_eV": {"Dy": 0.0}, "in_equilibrium_with": ["elemental Dy"], "adds_to_formation_energy_eV": 8.13}, "unpaired_electrons_outside_4f_shells": {"-2": 1, "-3": 0}, "capture_of_a_carrier": {"charge_before": -2, "captures": "electron", "zero_phonon_line_eV": 3.55, "relaxation_energy_eV": 1.14, "mean_phonon_energy_meV": 45, "huang_rhys_factor": 25.1, "classical_barrier_to_nonradiative_capture_eV": 1.28, "emission_peak_if_radiative_eV": 2.41, "emission_width_at_300_K_eV": 0.64}}, "structure": {"cell": {"a": 10.598}, "sites": [["Dy", "8a", 0, 0, 0], ["Dy", "24d", 0.2825, 0, 0.25], ["O", "48e", 0.0986, 0.141, 0.6295]], "relaxed_in": "r²SCAN", "starting_structure": "a calculated one from the Materials Project"}, "ground_state": {"method": "r²SCAN", "program": "our DFT code", "energy_above_hull_meV_per_atom": 0, "magnetic_order_without_4f_moments": "none"}, "notes_on_the_results": {"notes": ["Charges from +3 to −3 were calculated, in a supercell of 80 atoms whose images lie 10.6 Å apart. There, at one mean-value k-point, away from Γ, VASP relaxed 109 defect structures with PBEsol, and then, with r²SCAN, the best at each charge that the defect held. A relaxation stops, often at its first step in the second functional, once it is predicted to gain under 4 meV more in the first or 8 meV in the second, and that gain is counted. One that runs out of steps may have up to 50 meV left. The size correction (after Kumagai and Oba) uses a static permittivity of 12.8. Each of two sites of Dy had its own search through the charges. The numbers here are for the site Dy1, on which the defect costs least in r²SCAN, to within 0.1 eV, in mid-gap.", "With r²SCAN, VASP also relaxed the states that are stable or nearly so in a larger supercell, of 160 atoms whose images lie 15.0 Å apart, and corrected them likewise. That changed their energies by +0.14 eV at +1, +0.11 eV at 0, −0.03 eV at −2 with the hole trapped and −0.04 eV at −3. The results include those changes, while the structures, the relaxation that follows a capture and any other state's energy are the first cell's. Counting from the valence-band top, the first cell alone gave (+1/0) at 1.06 eV; (0/−2) unsettled at 1.17 eV; (−2/−3) at 1.96 eV. Not all of that is settled.", "The level (−1/−2) isn't given: a further hole may well be held like the one before it, but this method can't show how deeply. At the level (−2/−3) the hole is localised on a single O (one with 3 Dy neighbours). Its energy is taken from the orbital that it empties, in the distorted cell with that orbital filled, since r²SCAN would spread it out, and moves with the valence-band top from r²SCAN to HSE06.", "At a charge of −3, its 6 nearest O (at first 2.28 Å away) move about 0.35 Å outwards. At a charge of 0, with one unpaired electron and 87% of the atoms' spin on three O, one O atom nearby moves 1.4 Å towards the site, and then has 1 O at 1.42 Å. At a charge of +1, one O atom nearby moves 1.6 Å towards the site, and then has 2 O at 1.49 Å. At a charge of −2 the defect has the localised hole. 74% of its orbital is on one O. The O's 3 bonds to Dy, of 2.13 to 2.24 Å, lengthen by between 0.12 and 0.15 Å.", "At a charge of −2 the defect can capture an electron from the conduction-band bottom, which frees 3.55 eV. The atoms then move, by 3.0 amu^½ Å in mass-weighted distance, and give 1.14 eV to phonons, so the emission peaks at 2.41 eV. Of that relaxation, 0.33 eV is the correction for the cell's size, mostly for the ions' polarisation beyond it. The motion and its forces are only those within the cell. By the forces that set off that motion, the phonons' mean energy is 45 meV, and so the Huang–Rhys factor is 25. That makes the band 0.53 eV wide at half its height in the cold, and 0.64 eV at 300 K. The two states' parabolas cross 1.3 eV up, which is the classical barrier to capture without light. Any error in HSE06's gap passes into these energies. Stiff modes rule the phonons' mean energy, so the Huang–Rhys factor is a lower bound. In our tests in GaN, this method's emission peaks were 0.15 to 0.9 eV too low.", "The levels on the other site are only for information, and are from r²SCAN's energies in the first supercell, counted from HSE06's valence-band top. On Dy2 it costs 0.12 eV more in mid-gap, and has (+3/+2) at 0.00 eV; (+2/+1) at 0.97 eV; (+1/0) at 1.02 eV; (0/−2) unsettled at 1.58 eV; (−2/−3) at 1.96 eV.", "These further numbers aren't settled. States at a charge of +3, +2 and −1 aren't counted, since this method can't put a further, loosely held hole on the same footing as the trapped first one. If they are counted, then by r²SCAN's own states, at +3, +2, +1, 0, −1, −2 and −3, without the trapped one, (+3/+2) lies 0.39 eV above the valence-band top, (+2/+1) lies 0.89 eV above the valence-band top, (0/−1) lies 1.24 eV above the valence-band top and (−1/−2) lies 1.34 eV above the valence-band top.", "A separate search, for the crystal's neutral vacancies, which our DFT code relaxed from a learned potential's guesses, found this defect lower without the larger supercell, with a formation energy at the valence-band top of 5.96 eV at a charge of 0, though perhaps on another site. So a stable charge or a level may be missing or wrong here. By this method a hole also traps itself in the perfect crystal, by 0.48 eV, so no more than the rest of its depth binds it to the defect. Whether a charge more positive than −1 is stable isn't known, since that turns on an energy that this method can't give.", "These numbers aren't settled, and are only for information. The charges that came out stable are +1, 0, −2 and −3. With the Fermi level at the valence-band top, the formation energy came out at 8.69 eV or less at a charge of −1. A bound isn't a run's energy, but that of the next charge with a weakly bound carrier added. Counted from the valence-band top, the runs put the level (+1/0) at 1.02 eV and the level (0/−2) at 1.10 eV.", "O₂ is taken as no richer than at 1000 K and 1 bar, and all else is at 0 K. With the Fermi level less than 1.86 eV below the conduction-band bottom its energy is below zero, so it would form until it had pushed the Fermi level back.", "The size correction reaches 1.8 eV in the first supercell, so the energy at a charge of −3 is less sure. Only the nearest neighbours are listed, so longer bonds may be left out. An element's sites are numbered in the order in which the structure lists them. HSE06 often makes so wide a gap too narrow, by a few tenths of an eV or, in the widest, by over 2 eV, so levels may lie further from one edge or both than is given, and one just inside the true gap may be missed. The edges' error also passes into the formation energies of charged states, and of those with a shallow or localised carrier.", "The remaining notes are on the crystal's structure and ground state.", "Only estimates put some other structures of this formula higher, so one may still be lower. They rest partly on a stored DFT result in VASP's r²SCAN+rVV10, shifted by a fit to the scale of our DFT code's r²SCAN, and partly on a structure that a learned potential relaxed, and DFT didn't."]}, "run_times": {"this_property": ["Our DFT code, r²SCAN single point (40 atoms, 3×3×3 k-mesh): 10 s on 4 vCPUs (AMD EPYC).", "Our DFT code, HSE06 single point with band energies (40 atoms, 2×2×2 k-mesh, bands at 2 k-points): 2.6 min on 16 vCPUs (AMD EPYC).", "Our DFT code, r²SCAN single point with band energies (40 atoms, 32 k-points, bands at 4 k-points): 18 s on 4 vCPUs (AMD EPYC).", "Our DFT code, r²SCAN DFPT Γ-point phonons, permittivity and Born charges with their ground state (40 atoms, 3×3×3 k-mesh): 9.3 min on 16 vCPUs (AMD EPYC).", "pydefect, finite-size charge corrections, 132 runs: 2 to 5 s each on 4 vCPUs, summing to 5.5 min.", "Its runs, timed or not, include those on the perfect crystal, and any on an element, but not those behind its hull of competing phases."]}}